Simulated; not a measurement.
{"formula": "PoSeS", "space_group": "P2_1/m", "property": "spin–orbit splittings at the band edges", "method": {"name": "r²SCAN with spin–orbit coupling", "program": "dft", "known_error": "In our tests on 11 semiconductors with no atom heavier than tellurium, r²SCAN's split-off energies were typically 5% under the measured ones (in Carrier and Wei, arXiv:cond-mat/0403409), while its gaps are usually too narrow, and its spin splittings have had only one test against measurement (Sakano et al., arXiv:1205.3005)."}, "notes": ["The bands, and so the gap, were made self-consistent with spin–orbit coupling, with no atom moved.", "The crystal has an inversion, which with time reversal keeps every level twofold, so no band's spins are split.", "Coordinates of k are in the reciprocal axes of the conventional cell.", "The remaining notes are on the crystal's structure and ground state.", "Nearly all the compounds of Po from which the hull is built are copies of like elements' compounds, so a missing competing phase is likelier than usual.", "The ground state's two gaps alone don't show whether spin–orbit coupling has inverted the bands.", "Without spin–orbit coupling, the gap in r²SCAN+rVV10 of a compound of Pb, Bi or Po can be far wider than the real one, as it is in PbTe and Bi₂Te₃.", "With spin–orbit coupling a gap in r²SCAN+rVV10 is usually too narrow, unless the bands are inverted, so it needn't be nearer the real one than the gap without."], "caution": "Some of these results are doubtful; see the notes after them.", "structure": {"cell": {"a": 6.065, "b": 3.987, "c": 6.907, "beta": 89.75}, "sites": [["Po", "2e", -0.0002, 0.25, 0.2445], ["Se", "2e", 0.7206, 0.25, 0.5892], ["S", "2e", 0.2566, 0.25, 0.9205]], "relaxed_in": "r²SCAN+rVV10", "starting_structure": "a guess, made by putting other elements into another crystal's structure, with its cell estimated from like compounds, by learned potentials and a fit to DFT's volumes"}, "values": {"r²SCAN_gap_without_the_coupling_eV": 0.71, "r²SCAN_gap_with_the_coupling_eV": 0.13, "valence_top_at": "near k = (0.5, 0.35, 0)", "conduction_bottom_at": "zone-boundary point k = (0.5, 0, 0)", "valence_spin_splitting_meV": 0, "valence_spin_splitting_coefficient_α_eV_Å": 0, "conduction_spin_splitting_meV": 0, "conduction_spin_splitting_coefficient_α_eV_Å": 0}, "ground_state": {"method": "r²SCAN+rVV10", "program": "dft", "energy_above_hull_meV_per_atom": 0, "magnetic_order": "none"}, "notes_on_the_results": {"notes": ["In so narrow a gap the coupling may have inverted the bands, which this calculation doesn't check.", "Without the coupling, the conduction edge at the zone-boundary point k = (0.5, 0, 0) has three levels within 1.04 eV. With it, the second pair of levels there lies 1.64 eV higher than the first, and the third 1.94 eV higher. The closest fit to one threefold level has a split-off energy of 1.50 eV. That doesn't count as a value, since levels so far apart may be unrelated, and fit by chance.", "Without the coupling, the valence edge isn't a threefold level that lies clear of the other bands, so it gets no split-off energy."]}, "run_times": {"this_property": ["r²SCAN single point, 2 runs (6 atoms): 14 s (60 k-points) and 37 s (216 k-points) on 4 vCPUs (Intel Xeon).", "r²SCAN single point with band energies (6 atoms, 144 k-points, bands at 220 k-points): 20 s on 16 vCPUs (Intel Xeon).", "r²SCAN single point with band energies, 2 runs (6 atoms, 144 k-points): 19 s (bands at 15 k-points) and 32 s (bands at 59 k-points) on 4 vCPUs (Intel Xeon).", "r²SCAN+SOC single point with band energies (6 atoms, 90 k-points, with a search for the band edges over many further k-points): 5.6 min on 16 vCPUs (Intel Xeon).", "Together these used 1.7 vCPU-hours."]}}